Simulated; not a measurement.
{"formula": "CrFe2CoP2", "space_group": "Pmc2_1", "property": "orbital make-up of the electronic states", "method": {"name": "r²SCAN, with Löwdin's projections of the states", "program": "our DFT code", "known_error": "In our tests on 61 crystals, our DFT code and VASP agreed within 0.05 eV on a centre and 1 point on a share nine times in ten, but another choice of orbitals often changes a share by 10 to 60% of itself, and typically moves a centre by 0.1 eV, or by 0.3 for an early metal's d and 0.7 for a metal's p."}, "notes": ["Our DFT code projects the states on free atoms' orbitals, made orthogonal by Löwdin's method, and our own script averages over energy, so counts and shares are approximate.", "A shell's centre is the mean energy of the middle 80% of its filled states, over all its element's atoms, and its marks are the means around their 10% and 90% points. Its count includes its share of the bonds, so a formally empty shell has one too.", "Energies are from the Fermi level, and states are counted down to −12 eV, or −17 for Cr 3d and P 3p. A shell may have gaps between its marks, so its centre is a mean and needn't be a level. Weight in a distant band can pull a mark far out, and the centre too.", "Densities of states are of both spins, and are converged to about 5%, except beside narrow peaks and in dips. Those at the Fermi level are averaged over about 0.1 eV, so beside a steep edge they take in its tail.", "The rest of the states lies in shells that aren't named, such as most elements' outer s, or in no orbital, as between the atoms. Most metals' empty p shells aren't projected on, so their neighbours' counts and shares take in part of that weight.", "The remaining notes are on the crystal's structure and ground state.", "r²SCAN puts the magnetic metals Cr, Fe and Co too low in energy beside many of their compounds, so one that has been made can seem unstable, most of all where that element is among its competing phases.", "A non-collinear magnetic order, of which none was calculated, may be lower.", "r²SCAN can give a metal moments that are too large, or that the real one lacks, and can choose the wrong order."], "caution": "The crystal's structure or ground state is in some doubt; see the notes after the results.", "values": {"filled_shells": {"Cr 3d": {"electrons_per_atom": 5.2, "centre_eV": -2.45, "lower_mark_eV": -6.0, "upper_mark_eV": -0.7}, "Fe 3d": {"electrons_per_atom": 6.8, "centre_eV": -2.7, "lower_mark_eV": -5.4, "upper_mark_eV": -0.8}, "Co 3d": {"electrons_per_atom": 8.0, "centre_eV": -2.41, "lower_mark_eV": -5.1, "upper_mark_eV": -0.9}, "P 3p": {"electrons_per_atom": 3.8, "centre_eV": -5.65, "lower_mark_eV": -7.6, "upper_mark_eV": -2.6}}, "states_at_the_fermi_level_per_eV_per_atom": 0.43, "mean_states_per_eV_per_atom_in_ranges_from_the_fermi_level": {"−1.5 to 0 eV": 0.89, "−0.3 to 0 eV": 0.44, "0 to 0.3 eV": 0.52, "0 to 1.5 eV": 0.71}, "shares_at_the_fermi_level_percent": {"Fe 3d": 50, "Co 3d": 19, "Cr 3d": 18, "P 3p": 7, "the rest": 5}, "states_at_the_fermi_level_per_eV_per_atom_of_its_element": {"Cr 3d": 0.47, "Fe 3d": 0.65, "Co 3d": 0.5, "P 3p": 0.088}}, "structure": {"cell": {"a": 3.575, "b": 6.584, "c": 5.786}, "sites": [["Cr", "2a", 0, 0.0731, 0], ["Fe", "2b", 0.5, 0.1923, 0.3306], ["Fe", "2b", 0.5, 0.4162, 0.9496], ["Co", "2a", 0, 0.3141, 0.6237], ["P", "2a", 0, 0.3767, 0.2475], ["P", "2b", 0.5, 0.1274, 0.7072]], "relaxed_in": "r²SCAN", "starting_structure": "a calculated one, made by putting other elements into a structure from the Materials Project or the Crystallography Open Database and relaxing it with the learned potential PET-OMat"}, "ground_state": {"method": "r²SCAN", "program": "our DFT code", "energy_above_hull_meV_per_atom": 40, "magnetic_order": "antiferromagnetic"}, "notes_on_the_results": {"notes": ["Within 1.5 eV of the Fermi level the density of states, per eV and atom and averaged over about 0.1 eV, is highest (1.40) at the lower end of that range. Within 1.5 eV of the Fermi level it is lowest (0.43) at the Fermi level.", "The remaining notes are on the crystal's structure and ground state.", "In its magnetic order, a distortion strains the crystal by up to 0.4% and shifts atoms by up to 0.03 Å, which is averaged out in the structure that is given."]}, "run_times": {"this_property": ["Our DFT code, r²SCAN single point with density of states (24 atoms, 6×6×6 k-mesh, 1,452-point k-mesh for the density of states, spin-polarised): 14 min on 16 vCPUs (AMD EPYC)."]}}